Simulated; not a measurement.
{"property": "formation energy and charge levels of a defect in a 2D semiconductor or insulator", "host": "monolayer MoSe₂ (2H)", "formula": "MoSe2", "defect": "Re on a site of Mo", "symbol": "Re_Mo", "series": ["Atoms on a site of Mo, in monolayer MoSe₂, with what is put in changing", "Monolayers with Re on the site of a cation, with the host changing"], "method": "Plane-wave PAW DFT in our DFT code, on a free-standing monolayer that repeats only in its plane, with no symmetry and no vibrations. r²SCAN+rVV10 made 53 rough relaxations in a cell of 48 sites at one k-point, from different sites, remade bonds, random moves and net spins, and from the lowest neutral shapes among 120 relaxations in the learned potential PET-MAD and in another. r²SCAN+rVV10 relaxed the lowest few at each charge in the main cell of 108 sites at Γ, and HSE06, which has no dispersion here, relaxed the lowest few of those, and each charge's shape at the next. r²SCAN+rVV10 also tried HSE06's lowest. rev-vdW-DF2 relaxed only r²SCAN+rVV10's lowest, or failing that HSE06's. Each of these three functionals has its own lattice, which is held. Forces were brought under 0.025 eV/Å. The charges from −2 to +2 were tried. The screened hybrid is a single point on HSE06's structure. It is r²SCAN with a share of exact exchange that follows the sheet's calculated screening, from 6% at short range to 100% at long range. Spin–orbit coupling is only in the values that name it, which are single points with any moment along the normal. Each listed charge's lowest state in the main cell was tested by our DFT code's search for lower electronic states. A charged cell is corrected to a lone defect by our own form of the dielectric-slab correction (after Komsa and others, Phys. Rev. X 4, 031044), with r²SCAN+rVV10's static polarisabilities and the far atoms' potentials.", "lab_check_and_known_error": "This kind missed its lab check for levels, sites and ionisation energies, and passed it for the type of doping. The levels were measured by tunnelling in Mo and W dichalcogenides on substrates, while these sheets are free, and are themselves uncertain by 0.1 to 0.35 eV. With spin–orbit shifts added, HSE06's one-electron levels missed 21 measured depths by 0.30 eV on average (14% of the gap, against a mark of 10%), mostly by being shallower, and ordered 87% of clearly different pairs rightly. Its charge transition levels missed 12 by 0.29 eV (15%), the screened hybrid's by 0.27 (14%), and both ordered only 55% rightly. HSE06 had the measured type of doping in 24 of 26 cases, and the site, shape or spin in 10 of 14, some of them measured on thicker crystals, and two hosts' ionisation energies missed by 3% on average. Before doubtful measurements were set aside those were 25 of 29, 10 of 15 and, for three hosts, 6%. No formation energy was checked against a measurement. In r²SCAN+rVV10, and mostly in Mo and W dichalcogenides, a cell about twice as large moved formation energies and levels by 0.02 eV on average (under 1% of the mean energy or gap), though a shallow carrier's can move by 0.2. In that functional VASP repeated 49 formation energies to 0.02 eV on average (0.7% of their mean size), and 99 levels to under 0.01 eV (0.3% of the gap). In 59 cases from across this kind, a search with three times the starts found an HSE06 state that was over 0.1 eV lower (4% of a typical gap) at 10 of 195 charges, by up to 0.85 eV, though at none in a Mo or W dichalcogenide.", "definitions": "A defect counts as named while its guests stay near their sites and no other atom leaves its own by most of a bond. Other defects of the same atoms, such as swaps, weren't searched in full. Charge transition levels are thermodynamic, between the lowest shapes and spins found at each charge, and include the weakly screened energy of charging a sheet in vacuum. Of the band gaps, only the screened hybrid's and G₀W₀'s have that energy too, so a level just beyond another method's edge (a negative depth) can be inside a free sheet's gap. The screened hybrid's depths can be a few tenths of an eV too large, as its gap is mostly wider than G₀W₀'s and lacks spin–orbit coupling. A substrate or a dielectric would narrow the gap, and make donors and acceptors shallower. A carrier spreads over the cell if its mean weight on the outer half of the atoms is over 60% of that on all. A charge that is only such a carrier isn't counted, and a method that doesn't hold a charge has no value for its levels. A defect that is positive at mid-gap acts as a donor, and one that is negative as an acceptor, while a neutral one may still be a deep trap. There two charges are given where a level lies within 0.1 eV, and a neutral defect's spread carrier counts as given up. The screening length is 2π times the in-plane polarisability. One-electron levels are Kohn–Sham eigenvalues above that method's valence band, aligned by the far atoms with no charge correction. They're among the ten bands on either side of the last filled one, less those that spread over the cell. Without spin or spin–orbit coupling each holds two electrons. HSE06's solid reservoirs have r²SCAN+rVV10's cells, which are scaled to its own minimum unless they hold layers, chains or molecules. In a limit that is rich in one of the host's elements, the monolayer sets the other's, and no further compound is considered. A method in which the monolayer is unstable against its elements has no such limits. Heights count from the bent sheet, and nearest atoms are in Å from the defect's middle, with z along the normal. Moments are Hirshfeld's. A small v is a vacancy.", "notes": ["HSE06 suits metals poorly, so its formation energies that rest on metallic Re are less sure, though the levels don't rest on that. In HSE06, r²SCAN+rVV10 and rev-vdW-DF2 that metal has a cohesion of about 6.8, 8.0 and 8.1 eV an atom.", "At the charge +2, r²SCAN+rVV10 didn't hold a further hole at the defect.", "At the charge -2, r²SCAN+rVV10 didn't hold a further electron at the defect."], "host_values": {"lattice_constants_Å": {"HSE06": [3.281], "r²SCAN+rVV10": [3.304], "rev-vdW-DF2": [3.304]}, "bonds_in_HSE06_Å": {"Mo–Se": [2.51]}, "band_gap_eV": {"HSE06": 1.98, "screened hybrid": 2.44, "r²SCAN+rVV10": 1.57, "rev-vdW-DF2": 1.49, "r²SCAN+rVV10 with spin–orbit coupling": 1.46, "G₀W₀ from r²SCAN, on HSE06's structure": 2.18}, "valence_band_from_the_vacuum_eV": {"HSE06": -5.72, "screened hybrid": -5.99, "r²SCAN+rVV10": -5.58, "rev-vdW-DF2": -5.53, "r²SCAN+rVV10 with spin–orbit coupling": -5.48}, "static_screening_length_in_r²SCAN+rVV10_Å": 49.5, "carriers_trapped_by_the_perfect_sheet": {"about": "In the same cells and methods, the sheet with no defect was searched for a pair of holes or of electrons that traps itself, from joined atoms and broken bonds, and in HSE06 for a single carrier, from a few distortions. A positive depth means that they are lower trapped than in the band, and a negative one that the state is metastable. No barrier to trapping was calculated, and none of this was checked against a measurement.", "states": [{"carriers": "an electron", "structure_in_HSE06": "No bond is made or broken. The largest moment is 0.53 μB, on Mo.", "transition": "(0/-1)", "below_the_conduction_band_eV": {"HSE06": -0.29, "screened hybrid": -0.07}}]}, "formation_energy_eV_per_formula_unit": {"HSE06": -2.31, "r²SCAN+rVV10": -2.05, "rev-vdW-DF2": -1.85}}, "formation_energy_when_neutral_eV": {"from hcp Re and bcc Mo": {"HSE06": 1.76, "r²SCAN+rVV10": 1.87, "rev-vdW-DF2": 1.85}, "on the two limits": "They are lower bounds, since a guest's own compounds with the host's elements may form first, which can raise them by several eV.", "Mo-rich, with Re from hcp Re": {"HSE06": 1.76, "r²SCAN+rVV10": 1.87, "rev-vdW-DF2": 1.85}, "Se-rich, with Re from hcp Re": {"HSE06": -0.55, "r²SCAN+rVV10": -0.17, "rev-vdW-DF2": 0.0}}, "charge_with_the_Fermi_level_at_mid_gap": {"HSE06": "+1", "screened hybrid": "+1", "r²SCAN+rVV10": "+1", "rev-vdW-DF2": "+1"}, "charges_stable_within_the_gap": {"HSE06": [1, 0], "screened hybrid": [1, 0, -1]}, "charge_transition_levels": [{"transition": "(+1/0)", "from_the_vacuum_eV": {"HSE06": -4.48, "screened hybrid": -4.48, "r²SCAN+rVV10": -4.53, "rev-vdW-DF2": -4.52, "r²SCAN+rVV10 with spin–orbit coupling": -4.53}, "above_the_valence_band_eV": {"HSE06": 1.25, "screened hybrid": 1.51, "r²SCAN+rVV10": 1.05, "rev-vdW-DF2": 1.01, "r²SCAN+rVV10 with spin–orbit coupling": 0.95}, "below_the_conduction_band_eV": {"HSE06": 0.73, "screened hybrid": 0.93, "r²SCAN+rVV10": 0.52, "rev-vdW-DF2": 0.48, "r²SCAN+rVV10 with spin–orbit coupling": 0.52}}, {"transition": "(0/-1)", "from_the_vacuum_eV": {"HSE06": -3.71, "screened hybrid": -3.71, "r²SCAN+rVV10": -3.78, "rev-vdW-DF2": -3.89, "r²SCAN+rVV10 with spin–orbit coupling": -3.79}, "above_the_valence_band_eV": {"HSE06": 2.02, "screened hybrid": 2.28, "r²SCAN+rVV10": 1.8, "rev-vdW-DF2": 1.64, "r²SCAN+rVV10 with spin–orbit coupling": 1.69}, "below_the_conduction_band_eV": {"HSE06": -0.04, "screened hybrid": 0.16, "r²SCAN+rVV10": -0.23, "rev-vdW-DF2": -0.15, "r²SCAN+rVV10 with spin–orbit coupling": -0.23}}], "agreement_of_the_methods": "HSE06, r²SCAN+rVV10 and rev-vdW-DF2 agree on the sign of the formation energy from the elements, and span 0.11 eV, or 6% of the largest. HSE06, screened hybrid, r²SCAN+rVV10 and rev-vdW-DF2 agree on its charge at mid-gap. From the vacuum, the 4 functionals' (+1/0) levels span 0.05 eV, or 3% of HSE06's gap. From the vacuum, the 4 functionals' (0/-1) levels span 0.18 eV, or 9% of HSE06's gap.", "states": [{"charge": 1, "method": "HSE06", "net_spin_μB": 0, "structure": "One Re lies on a site of Mo, with 6 Se at 2.49 Å and 6 Mo at 3.27 Å.", "Bader_charges_e": ["Re +0.67"], "one_electron_levels_in_the_gap_eV": {"HSE06": ["1.82: empty, 68% on Mo, 18% on Se, 15% on Re"], "r²SCAN+rVV10 with spin–orbit coupling": ["1.29 (×2): empty"]}, "charge_correction_eV": 0.72, "nearest_atoms": ["Re 0.00 0.00 0.00", "Se -1.63 -0.94 1.64", "Se 0.00 1.88 1.64", "Se 0.00 1.88 -1.64", "Se -1.63 -0.94 -1.64", "Se 1.63 -0.94 1.64", "Se 1.63 -0.94 -1.64", "Mo 1.64 2.83 0.00", "Mo -3.27 0.00 0.00", "Mo -1.63 -2.84 0.00", "Mo -1.64 2.83 0.00", "Mo 1.63 -2.84 0.00", "Mo 3.27 0.00 0.00"]}, {"charge": 0, "method": "HSE06", "net_spin_μB": 1, "structure": "One Re lies 0.16 Å sideways from a site of Mo, with 6 Se at 2.46 (×2) and 2.51 (×4) Å and 6 Mo at 3.15 (×2), 3.27 (×2) and 3.49 (×2) Å.", "largest_moments_μB": ["Re 0.50", "Mo 0.22", "Mo 0.21", "Mo 0.10", "Mo -0.05", "Mo -0.05"], "Bader_charges_e": ["Re +0.71"], "one_electron_levels_in_the_gap_eV": {"HSE06": ["1.02: up, filled, 45% on Mo, 29% on Se, 25% on Re"], "r²SCAN+rVV10 with spin–orbit coupling": ["1.05: filled"]}, "nearest_atoms": ["Re 0.00 0.00 0.00", "Se 1.76 -0.81 1.60", "Se 1.76 -0.81 -1.60", "Se 0.17 1.93 1.60", "Se 0.17 1.93 -1.60", "Se -1.56 -0.90 1.69", "Se -1.56 -0.90 -1.69", "Mo -3.15 0.06 0.00", "Mo -1.52 -2.76 0.00", "Mo 1.77 -2.75 0.00", "Mo -1.50 2.91 0.00", "Mo 1.85 2.96 0.00", "Mo 3.49 0.12 0.00"]}, {"charge": -1, "method": "HSE06", "net_spin_μB": 0, "structure": "One Re lies 0.31 Å sideways from a site of Mo, with 6 Se at 2.44 (×2) and 2.53 (×4) Å and 4 Mo at 3.02 (×2) and 3.26 (×2) Å.", "Bader_charges_e": ["Re +0.66"], "one_electron_levels_in_the_gap_eV": {"HSE06": ["0.14: filled, 61% on Mo, 28% on Se, 11% on Re", "1.18: filled, 43% on Mo, 29% on Se, 28% on Re"], "r²SCAN+rVV10 with spin–orbit coupling": ["0.11 (×2): filled", "1.15 (×2): filled"]}, "charge_correction_eV": 0.72, "nearest_atoms": ["Re 0.00 0.00 0.00", "Se -0.34 1.96 -1.56", "Se -0.34 1.96 1.56", "Se -1.87 -0.69 -1.56", "Se -1.87 -0.68 1.56", "Se 1.48 -0.85 1.74", "Se 1.48 -0.85 -1.74", "Mo 1.43 -2.67 0.00", "Mo 3.02 0.10 0.00", "Mo -1.89 -2.65 0.00", "Mo 1.36 2.97 0.00", "Mo -2.03 3.07 0.00", "Mo -3.67 0.23 0.00"], "next_states_found": [{"higher_by_eV": {"HSE06": 0.05}, "net_spin_μB": 2, "structure": "One Re lies 0.20 Å sideways from a site of Mo, with 6 Se at 2.48 (×4) and 2.54 (×2) Å and 6 Mo at 3.13 (×2), 3.29, 3.32 and 3.55 (×2) Å."}, {"higher_by_eV": {"HSE06": 0.09}, "net_spin_μB": 0, "structure": "One Re lies 0.19 Å sideways from a site of Mo, with 6 Se at 2.48 (×4) and 2.54 (×2) Å and 6 Mo at 3.15 (×2), 3.28, 3.31 and 3.55 (×2) Å. Its moments are opposed (a broken-symmetry state), so this isn't a true gap between multiplets."}]}], "run_times": ["r²SCAN+rVV10 single point in our DFT code (48 atoms): 16 s on 4 vCPUs (AMD EPYC).", "r²SCAN+rVV10 rough relaxations of the search, up to eight in turn, in our DFT code, 15 runs (48 atoms): 37 to 2,784 s each on 4 vCPUs (AMD EPYC, Intel Xeon).", "relaxations with a learned potential, and not DFT (48 atoms): 7 s on one shared H100.", "relaxations with the learned potential PET-MAD, and not DFT (48 atoms): 62 s on 16 vCPUs (AMD EPYC).", "r²SCAN+rVV10 single point in our DFT code, 5 runs (108 atoms): 29 to 62 s each on 16 vCPUs (AMD EPYC).", "r²SCAN+rVV10 relaxation in our DFT code, 8 runs (108 atoms): 41 to 923 s each on 16 vCPUs (AMD EPYC, Intel Xeon).", "HSE06 single point in our DFT code (108 atoms): 18 s on one H200.", "HSE06 relaxation in our DFT code, 8 runs (108 atoms): 132 to 885 s each on 16 vCPUs (AMD EPYC).", "HSE06 search for a lower electronic state in our DFT code, 3 runs (108 atoms): 44 to 111 s each on one H200.", "r²SCAN+rVV10 search for a lower electronic state in our DFT code, 3 runs (108 atoms): 173 to 815 s each on 16 vCPUs (AMD EPYC).", "screened hybrid single point in our DFT code (108 atoms): 23 s on one H200.", "screened hybrid single point with a search for a lower electronic state in our DFT code, 2 runs (108 atoms): 57 to 102 s each on one H200.", "rev-vdW-DF2 single point in our DFT code (108 atoms): 30 s on 16 vCPUs (AMD EPYC).", "rev-vdW-DF2 relaxation with a search for a lower electronic state in our DFT code, 3 runs (108 atoms): 74 to 178 s each on 16 vCPUs (AMD EPYC).", "r²SCAN+rVV10 spin–orbit single point in our DFT code (108 atoms): 14 s on one H200.", "r²SCAN+rVV10 spin–orbit single point with a search for a lower electronic state in our DFT code, 3 runs (108 atoms): 20 to 34 s each on one H200.", "HSE06 search for a lower electronic state in our DFT code (108 atoms): 54 s on one H100.", "screened hybrid single point with a search for a lower electronic state in our DFT code (108 atoms): 54 s on one H100."]}